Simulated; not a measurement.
{"material": "amorphous Dy₀.₈Mg₀.₂O₁.₄ on GaN", "family": "amorphous insulators on GaN and silicon carbide", "design": {"channel": "GaN", "host": "Dy", "guest": "Mg", "share": 0.2, "nitrogen": 0}, "what": "one cell of amorphous Dy₀.₈Mg₀.₂O₁.₄", "formula": "Dy32Mg8O56", "method": "Quenched from the melt with the learned potential PET-MAD, which also gave the vibrations, and relaxed with its cell in r²SCAN (our DFT code). The gap with vibrations is from one snapshot, so its difference from the gap at rest is noisy. A gap is at Γ. It passes over one filled level for every 20 anions, and up to as many empty ones that are spread over fewer than ten atoms. The optical permittivity is from r²SCAN in VASP.", "check_against_measurements": {"summary": "Barriers for holes were compared with 18 photoemission values from three groups, mostly of simple oxides on GaN. A change of insulator within one group's values was 0.63 eV off, against 1.03 eV for predicting no change, but among the metal oxides alone it was hardly better than predicting no change. Barriers for electrons failed the same check (1.6 eV off, no better than no change), and oxynitrides, the interface's own dipole and the other properties are unchecked.", "properties": {"barrier for holes": {"bar": "missed, with an error in a change of 0.63 eV, where 0.5 was allowed and predicting no change gives 1.03", "least_change_taken_as_resolved": "0.65 eV"}}, "failed": {"barrier for electrons": "an error in a change of 1.63 eV, against a bar of 0.50 and 1.60 for predicting no change"}}, "caveats": ["The learned potential treated Dy as Y. DFT has Dy with its 4f shell in the core, so the edges leave out any 4f levels.", "The hybrid's gaps of these glasses can miss those of real films by about 2 eV either way. Silica's is 9.9 eV against a measured 8.9 (Afanas'ev and Stesmans, 2000), and MgO's barriers on GaN are 2.3 eV for holes and 0.1 for electrons, against a measured 1.2 and 2.8 (Supardan and colleagues, 2019)."], "caution": "Some of these results are doubtful; see the notes after them.", "quench_ps": 14.1, "partly_crystallised": true, "density_g_cm3": 7.834, "optical_permittivity_zz": 3.807, "gap_ev": {"r2scan": 4.083, "hse06": 5.068, "dielectric_dependent_pbe0": 5.916, "dielectric_dependent_pbe0_with_vibrations": 5.453}, "cations": {"Dy": {"anions_around": 6.281, "median_bond_angstrom": 2.284}, "Mg": {"anions_around": 5.0, "median_bond_angstrom": 2.039}}, "largest_force_left_ev_angstrom": 0.017, "structure_from_learned_potential": {"lattice_angstrom": [[11.049, 0.0, 0.0], [0.0, 11.049, 0.0], [0.0, 0.0, 11.049]], "sites_fractional": [["O", 0.8932, 0.6773, 0.8882], ["O", 0.802, 0.6829, 0.2571], ["Dy", 0.6444, 0.1153, 0.7417], ["Dy", 0.9196, 0.352, 0.9519], ["O", 0.6984, 0.997, 0.591], ["Mg", 0.9858, 0.6221, 0.5207], ["Mg", 0.9655, 0.5884, 0.2715], ["O", 0.0167, 0.703, 0.1268], ["Dy", 0.2868, 0.8501, 0.8487], ["Dy", 0.7395, 0.873, 0.2545], ["O", 0.0638, 0.1148, 0.2315], ["Dy", 0.3249, 0.1318, 0.3871], ["O", 0.9169, 0.9726, 0.8302], ["Dy", 0.5991, 0.354, 0.9102], ["Mg", 0.8827, 0.0922, 0.2286], ["O", 0.3581, 0.1038, 0.1995], ["Dy", 0.241, 0.346, 0.9094], ["O", 0.3631, 0.4423, 0.5003], ["O", 0.261, 0.4879, 0.7737], ["O", 0.0826, 0.4768, 0.9551], ["Dy", 0.0689, 0.1122, 0.7457], ["O", 0.1297, 0.5535, 0.5783], ["Mg", 0.4979, 0.4562, 0.3703], ["Dy", 0.1893, 0.111, 0.0734], ["Dy", 0.7315, 0.6339, 0.436], ["O", 0.3492, 0.1783, 0.9642], ["Dy", 0.8248, 0.0768, 0.971], ["O", 0.3465, 0.7756, 0.523], ["O", 0.678, 0.7883, 0.7394], ["O", 0.5689, 0.5009, 0.7637], ["Mg", 0.3028, 0.8273, 0.1014], ["O", 0.9024, 0.9588, 0.352], ["Dy", 0.8428, 0.8822, 0.6558], ["Dy", 0.0164, 0.109, 0.4468], ["Dy", 0.8168, 0.614, 0.0645], ["Mg", 0.1543, 0.5847, 0.0918], ["O", 0.0065, 0.9808, 0.5992], ["Dy", 0.442, 0.8291, 0.3483], ["O", 0.866, 0.2207, 0.1008], ["O", 0.307, 0.6662, 0.0281], ["Dy", 0.5239, 0.8553, 0.6163], ["Dy", 0.5225, 0.0444, 0.0934], ["Dy", 0.4184, 0.304, 0.1476], ["Dy", 0.6358, 0.1166, 0.4336], ["O", 0.691, 0.0755, 0.2428], ["O", 0.6755, 0.2487, 0.5824], ["O", 0.232, 0.9937, 0.729], ["O", 0.7716, 0.2309, 0.8523], ["O", 0.4846, 0.9898, 0.7485], ["O", 0.6295, 0.8028, 0.4288], ["O", 0.8447, 0.6934, 0.5927], ["O", 0.5908, 0.2385, 0.0764], ["O", 0.1376, 0.5232, 0.2669], ["O", 0.9036, 0.4712, 0.7144], ["Dy", 0.0714, 0.8695, 0.2679], ["Dy", 0.7543, 0.5963, 0.7699], ["O", 0.1622, 0.9141, 0.0318], ["O", 0.1822, 0.9938, 0.4227], ["Dy", 0.0667, 0.3335, 0.2512], ["O", 0.1148, 0.769, 0.7856], ["O", 0.2619, 0.8015, 0.265], ["O", 0.8563, 0.2354, 0.3669], ["O", 0.5478, 0.86, 0.1824], ["Mg", 0.4074, 0.5696, 0.8321], ["Mg", 0.3656, 0.1233, 0.7863], ["O", 0.7577, 0.4667, 0.9446], ["O", 0.6336, 0.6764, 0.0101], ["O", 0.4332, 0.7396, 0.7859], ["O", 0.8978, 0.45, 0.1607], ["O", 0.235, 0.239, 0.7315], ["O", 0.6377, 0.4751, 0.4851], ["O", 0.1685, 0.2639, 0.4141], ["O", 0.4266, 0.4436, 0.9877], ["O", 0.2149, 0.3148, 0.124], ["O", 0.0639, 0.2002, 0.9275], ["Dy", 0.7318, 0.3166, 0.2106], ["Dy", 0.9962, 0.8312, 0.9574], ["O", 0.4094, 0.9124, 0.9903], ["O", 0.0045, 0.2429, 0.6036], ["O", 0.9007, 0.506, 0.4224], ["Dy", 0.1951, 0.3685, 0.5889], ["O", 0.4331, 0.6195, 0.3132], ["Dy", 0.847, 0.354, 0.5492], ["Dy", 0.0741, 0.577, 0.7795], ["Dy", 0.2521, 0.6164, 0.4107], ["Dy", 0.172, 0.8678, 0.5718], ["O", 0.649, 0.011, 0.9372], ["O", 0.5717, 0.4469, 0.2045], ["O", 0.4681, 0.0082, 0.4557], ["O", 0.0749, 0.7425, 0.4251], ["Dy", 0.5748, 0.8307, 0.9028], ["O", 0.4939, 0.2618, 0.3592], ["O", 0.8801, 0.9325, 0.1026], ["Dy", 0.5205, 0.3809, 0.6152], ["Dy", 0.4841, 0.6052, 0.1173], ["O", 0.5021, 0.2487, 0.7648]]}, "structure_after_r2scan": {"lattice_angstrom": [[10.68, -0.252, -0.12], [-0.252, 11.171, -0.045], [-0.12, -0.045, 11.183]], "sites_fractional": [["O", 0.9008, 0.6737, 0.884], ["O", 0.799, 0.6805, 0.2532], ["Dy", 0.646, 0.1154, 0.7453], ["Dy", 0.9214, 0.3521, 0.9671], ["O", 0.6925, 0.9974, 0.5948], ["Mg", 0.9759, 0.6101, 0.5313], ["Mg", 0.9686, 0.5911, 0.2794], ["O", 0.0186, 0.704, 0.1243], ["Dy", 0.2942, 0.8689, 0.84], ["Dy", 0.7342, 0.8652, 0.25], ["O", 0.068, 0.1124, 0.2341], ["Dy", 0.3211, 0.1315, 0.3775], ["O", 0.917, 0.9703, 0.8254], ["Dy", 0.5988, 0.3553, 0.912], ["Mg", 0.8783, 0.0868, 0.2268], ["O", 0.3594, 0.1009, 0.1935], ["Dy", 0.2427, 0.3489, 0.9131], ["O", 0.3599, 0.4381, 0.5022], ["O", 0.2634, 0.487, 0.7758], ["O", 0.0863, 0.4787, 0.9564], ["Dy", 0.0626, 0.116, 0.7415], ["O", 0.1357, 0.557, 0.5782], ["Mg", 0.496, 0.4497, 0.377], ["Dy", 0.1867, 0.1089, 0.0715], ["Dy", 0.7193, 0.6331, 0.4273], ["O", 0.3484, 0.1815, 0.9637], ["Dy", 0.8438, 0.0807, 0.9686], ["O", 0.3422, 0.7784, 0.5242], ["O", 0.6783, 0.7867, 0.7422], ["O", 0.5655, 0.499, 0.7675], ["Mg", 0.3144, 0.8262, 0.098], ["O", 0.8955, 0.959, 0.3506], ["Dy", 0.8372, 0.8807, 0.6488], ["Dy", 0.0131, 0.1088, 0.4455], ["Dy", 0.8246, 0.6125, 0.0614], ["Mg", 0.1563, 0.5874, 0.0972], ["O", 0.0027, 0.9846, 0.5947], ["Dy", 0.4381, 0.8338, 0.3515], ["O", 0.8744, 0.2221, 0.1128], ["O", 0.3164, 0.6612, 0.0343], ["Dy", 0.5208, 0.8541, 0.6218], ["Dy", 0.5301, 0.0481, 0.0929], ["Dy", 0.4238, 0.305, 0.1489], ["Dy", 0.6405, 0.1118, 0.4337], ["O", 0.6834, 0.0627, 0.2399], ["O", 0.6675, 0.2437, 0.5845], ["O", 0.226, 0.0044, 0.7216], ["O", 0.7776, 0.2324, 0.8577], ["O", 0.4752, 0.9877, 0.75], ["O", 0.6344, 0.8102, 0.4251], ["O", 0.8333, 0.6956, 0.5836], ["O", 0.5983, 0.2443, 0.0795], ["O", 0.1404, 0.5205, 0.2675], ["O", 0.9101, 0.4899, 0.6889], ["Dy", 0.0684, 0.8653, 0.2704], ["Dy", 0.7555, 0.5976, 0.7615], ["O", 0.1739, 0.9148, 0.0174], ["O", 0.1769, 0.9872, 0.4197], ["Dy", 0.0675, 0.329, 0.2504], ["O", 0.1168, 0.7736, 0.7748], ["O", 0.2587, 0.7985, 0.2581], ["O", 0.8466, 0.2296, 0.3709], ["O", 0.5335, 0.841, 0.1778], ["Mg", 0.4119, 0.5751, 0.8415], ["Mg", 0.361, 0.1303, 0.7862], ["O", 0.767, 0.4686, 0.9335], ["O", 0.6386, 0.6752, 0.0111], ["O", 0.4319, 0.7428, 0.7883], ["O", 0.8963, 0.4504, 0.1596], ["O", 0.2319, 0.2466, 0.7345], ["O", 0.6393, 0.4708, 0.4997], ["O", 0.1663, 0.2621, 0.4155], ["O", 0.4306, 0.4423, 0.9938], ["O", 0.214, 0.3123, 0.1247], ["O", 0.0546, 0.1939, 0.9288], ["Dy", 0.7359, 0.3219, 0.2197], ["Dy", 0.9975, 0.8339, 0.9513], ["O", 0.4202, 0.9147, 0.9867], ["O", 0.9983, 0.2449, 0.6015], ["O", 0.8889, 0.5029, 0.4161], ["Dy", 0.1865, 0.3699, 0.5916], ["O", 0.4444, 0.6204, 0.3298], ["Dy", 0.8382, 0.3563, 0.5445], ["Dy", 0.083, 0.5807, 0.7811], ["Dy", 0.2528, 0.6133, 0.4183], ["Dy", 0.1635, 0.867, 0.5706], ["O", 0.6566, 0.015, 0.9376], ["O", 0.5769, 0.4517, 0.2143], ["O", 0.4623, 0.0113, 0.4509], ["O", 0.0639, 0.7319, 0.4198], ["Dy", 0.5829, 0.8289, 0.9084], ["O", 0.4969, 0.2608, 0.353], ["O", 0.8849, 0.9323, 0.0983], ["Dy", 0.514, 0.3772, 0.6215], ["Dy", 0.4907, 0.6127, 0.1314], ["O", 0.505, 0.2459, 0.7685]]}, "notes_on_the_results": {"known_limit": "Against 12 measured cases on GaN and SiC, ten of this method's conduction edges were within about 0.8 eV, as often high as low. MgO's was about 3 eV too low, and that of an oxide of Al and Ti 1.5 eV too high. So a change in the barrier for electrons between insulators was no better than predicting none. Where our DFT code holds a lanthanide's 4f shell in the core, it uses pslibrary's PAW files with an added f projector. That projector was set by agreement with VASP, so a repeat in VASP isn't wholly independent. "}, "run_times": ["r²SCAN and HSE06 on the channel's crystal in our DFT code (4 atoms): 11 s on 16 vCPUs (Intel Xeon).", "melt, quench and vibrations of the glass with PET-MAD, 6 runs (96 atoms): 2,315 to 2,962 s each on 4 vCPUs (AMD EPYC).", "r²SCAN relaxation of the glass in our DFT code, 6 runs (96 atoms): 80 to 726 s each on 16 vCPUs (AMD EPYC, Intel Xeon).", "levels of the glass in our DFT code, once with HSE06 and twice with dielectric-dependent PBE0, 6 runs (96 atoms): 178 to 301 s each on 16 vCPUs (AMD EPYC, Intel Xeon).", "melt and quench of the insulator on the channel with PET-MAD, 10 runs (285 atoms): 971 to 2,263 s each on 16 vCPUs (AMD EPYC, Intel Xeon).", "r²SCAN relaxation of the stack in our DFT code, 10 runs (375 atoms): 327 to 1,827 s each on 16 vCPUs (AMD EPYC, Intel Xeon)."]}